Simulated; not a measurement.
{"formula": "La2Fe2Ga", "space_group": "Immm", "property": "magnetic ground state among collinear orders", "method": {"name": "r²SCAN", "program": "dft", "known_error": "On metals of V to Ni other than oxides and halides in our tests, it told rightly whether a magnet has a net moment or is an antiferromagnet in 82 of 96, made strong magnets' net moments 14% too large on average, and gave moments to 13 of 22 that have no magnetic order. Its competing phases and elements may have used any of our builds. Put on one zero, their energies agreed within 0.13 meV per atom in nine of ten, but about one magnetic run in fifty ended in another state."}, "notes": ["The moments are spins alone, and a site's is that within a sphere whose radius is about 0.4 of its atom's shortest bond.", "r²SCAN puts the magnetic metals Cr, Fe and Co too low in energy beside many of their compounds, so one that has been made can seem unstable, most of all where that element is among its competing phases.", "Plain r²SCAN's moments in the antiferromagnetic metals that we tested were about right where the measured ones are large, but 1 to 2 μB too high where those are about 2 μB or less. Plain r²SCAN also gives moments, small or large, to many metals that have no magnetic order."], "caution": "Some of these results are doubtful; see the notes after them.", "structure": {"cell": {"a": 4.331, "b": 5.403, "c": 9.531}, "sites": [["La", "4i", 0, 0, 0.3083], ["Fe", "4g", 0, 0.2611, 0], ["Ga", "2b", 0, 0.5, 0.5]], "relaxed_in": "r²SCAN", "starting_structure": "a guess, made by putting other elements into a known structure and scaling its cell"}, "values": {"magnetic_order": "antiferromagnetic", "kind_of_order_is_decided_in_this_method": true, "net_moment_μB_per_formula_unit": 0.0, "site_moments_μB": {"Fe": [2.76, -2.76]}, "list_of_orders": [{"order": "the ground state's order (spins opposed in none of the Fe–Fe pairs at 2.58 Å, all at 2.82 Å, all at 4.33 Å and half at 5.24 Å)", "energy_meV_per_magnetic_atom": -97}, {"order": "spins opposed in none of the Fe–Fe pairs at 2.58 Å, none at 2.82 Å, all at 4.33 Å and half at 5.24 Å", "energy_meV_per_magnetic_atom": -52}, {"order": "parallel spins", "energy_meV_per_magnetic_atom": 0}, {"order": "spins opposed in none of the Fe–Fe pairs at 2.58 Å, none at 2.82 Å, none at 4.33 Å and all at 5.24 Å", "energy_meV_per_magnetic_atom": 26}, {"order": "spins opposed in all of the Fe–Fe pairs at 2.58 Å, none at 2.82 Å, none at 4.33 Å and half at 5.24 Å", "energy_meV_per_magnetic_atom": 65}]}, "ground_state": {"method": "r²SCAN", "program": "dft", "energy_above_hull_meV_per_atom": 218}, "notes_on_the_results": {"notes": ["By their coarse meshes of k-points, the list's energies can be several meV off.", "Spins are parallel out to 2.58 Å, and opposed in all of the Fe–Fe pairs at 2.82 Å. The spins form (110) layers 1.6 to 1.8 Å apart, two up and two down.", "This is the lowest state found from 18 collinear starts. The list's distances and energies, per Fe, are from rougher runs with fewer k-points, on one structure close to the final one. With the two compared states relaxed and with the full k-points, this state lies 82 meV per Fe below parallel spins. The list leaves out further states, from +80 up.", "In its magnetic order, a distortion strains the crystal by up to 0.5%, which is averaged out in the structure that is given."]}}